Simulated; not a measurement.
{"formula": "ScCu2", "space_group": "I4/mmm", "property": "surface energy and work function", "of": {"face": "(0 0 1)", "terminations": ["Sc, with Cu at 1.45 Å beneath it as cut", "Cu, with Cu at 1.26 Å beneath it as cut"]}, "method": {"name": "r²SCAN on a slab", "program": "dft", "known_error": "In our r²SCAN tests, work functions were 0.2 eV too low on average and up to 0.7 (37 faces of 16 crystals), and five elements' mean surface energies within 21% of measurement; compounds' are untested."}, "notes": ["The surface stress is rough: in our test on one face of a metal, it went from 0.8 to 1.9 N/m with the mesh and the thickness.", "The cut breaks 46.8 Sc–Cu (2.71 to 2.73 Å) and 9.4 Cu–Cu (2.91 Å) bonds per nm², for the two new faces together.", "The slab's two sides differ, so its energy and stress are their means, and any pair of numbers is in the order of the terminations.", "The slab is bare and stoichiometric. A learned potential (PET-OMat) chose its cut and starting positions, from which r²SCAN relaxed it, with its middle held. A reconstruction may have been missed, and no other thickness was tried."], "caution": "The crystal's structure or ground state is in some doubt; see the notes after the results.", "values": {"mean_surface_energy_J_per_m2": 1.85, "work_function_eV": [3.28, 3.91], "mean_tensile_surface_stress_averaged_over_directions_N_per_m": 1.4, "outer_atoms_move_out_from_slab_middle_A": [{"Sc": -0.07}, {"Cu": -0.17}]}, "structure": {"cell": {"a": 3.269, "c": 8.327}, "sites": [["Sc", "2a", 0, 0, 0], ["Cu", "4e", 0, 0, 0.3253]], "relaxed_in": "r²SCAN", "starting_structure": "a calculated one from the Materials Project", "slab": {"atoms": 12, "thickness_A": 16.7, "surface_cell": {"a": 3.27, "b": 3.27, "gamma": 90.0}}}, "ground_state": {"method": "r²SCAN", "program": "dft", "energy_above_hull_meV_per_atom": 0, "magnetic_order": "none"}, "notes_on_the_results": {"notes": ["The remaining notes are on the crystal's structure and ground state.", "Learned potentials relaxed some other structures of this formula and put them higher, and DFT didn't calculate them, so one may still be lower."]}, "run_times": {"this_property": ["The learned potential PET-OMat, first guess at the structure, which DFT may not use (3 atoms): 9 s on 4 vCPUs (AMD EPYC).", "The learned potential PET-OMat, screening and relaxations of candidate slabs, 3 runs (at most 112 atoms): from 20 s (1 face) to 1.9 min (12 faces) on 16 vCPUs, summing to 2.9 min.", "r²SCAN relaxation in a fixed cell (21 atoms, 64 k-points, cell with vacuum, 4 steps): 1.9 min on 4 vCPUs (Intel Xeon Platinum 8259CL).", "r²SCAN single point, 2 runs: 19 s (3 atoms, 4,176 k-points) and 94 s (21 atoms, 144 k-points, cell with vacuum) on 4 vCPUs.", "r²SCAN relaxation in a fixed cell (12 atoms, 144 k-points, cell with vacuum, 4 steps): 44 s on 4 vCPUs (Intel Xeon 6975P-C).", "r²SCAN relaxation in a fixed cell (15 atoms, 144 k-points, cell with vacuum, 5 steps): 5 s on one H100 GPU.", "r²SCAN relaxation in a fixed cell (30 atoms, 60 k-points, cell with vacuum, 4 steps): 76 s on 16 vCPUs (Intel Xeon).", "r²SCAN single point, 5 runs: from 34 s (3 atoms, 6,358 k-points) to 2.5 min (15 atoms, 289 k-points, cell with vacuum) on 4 vCPUs, summing to 5.5 min.", "r²SCAN single point (30 atoms, 119 k-points, cell with vacuum): 93 s on 16 vCPUs (Intel Xeon).", "Together these used 2.2 vCPU-hours and 5 s of an H100.", "These runs were for 4 cuts of its faces together."]}}